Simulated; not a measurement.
{"formula": "Zr2CoPdZn", "space_group": "P2_1/m", "property": "orbital make-up of the electronic states", "method": {"name": "r²SCAN, with Löwdin's projections of the states", "program": "our DFT code", "known_error": "In our tests on 61 crystals, our DFT code and VASP agreed within 0.05 eV on a centre and 1 point on a share nine times in ten, but another choice of orbitals often changes a share by 10 to 60% of itself, and typically moves a centre by 0.1 eV, or by 0.3 for an early metal's d and 0.7 for a metal's p."}, "notes": ["Our DFT code projects the states on free atoms' orbitals, made orthogonal by Löwdin's method, and our own script averages over energy, so counts and shares are approximate.", "A shell's centre is the mean energy of the middle 80% of its filled states, over all its element's atoms, and its marks are the means around their 10% and 90% points. Its count includes its share of the bonds, so a formally empty shell has one too.", "In our tests against measurement (in arXiv:1505.05245 and arXiv:2007.11150), r²SCAN put the d states of Zn and Cd 1.6 to 3.2 eV too high.", "Energies are from the Fermi level, and states are counted down to −12 eV, or −17 for Zr 4d and Zn 3d. A shell may have gaps between its marks, so its centre is a mean and needn't be a level. Weight in a distant band can pull a mark far out, and the centre too.", "Densities of states are of both spins, and are converged to about 5%, except beside narrow peaks and in dips. Those at the Fermi level are averaged over about 0.1 eV, so beside a steep edge they take in its tail.", "The rest of the states lies in shells that aren't named, such as most elements' outer s, or in no orbital, as between the atoms. Most metals' empty p shells aren't projected on, so their neighbours' counts and shares take in part of that weight.", "The remaining notes are on the crystal's structure and ground state.", "r²SCAN puts the magnetic metals Cr, Fe and Co too low in energy beside many of their compounds, so one that has been made can seem unstable, most of all where that element is among its competing phases."], "caution": "The crystal's structure or ground state is in some doubt; see the notes after the results.", "structure": {"cell": {"a": 6.301, "b": 4.021, "c": 7.112, "beta": 109.89}, "sites": [["Zr", "2e", 0.0291, 0.25, 0.2156], ["Zr", "2e", 0.6432, 0.25, 0.388], ["Co", "2e", 0.091, 0.25, 0.6049], ["Pd", "2e", 0.6799, 0.25, 0.8036], ["Zn", "2e", 0.3459, 0.25, 0.949]], "relaxed_in": "r²SCAN", "starting_structure": "a calculated one from the Alexandria database"}, "values": {"filled_shells": {"Zr 4d": {"electrons_per_atom": 3.1, "centre_eV": -2.25, "lower_mark_eV": -4.6, "upper_mark_eV": -0.4}, "Co 3d": {"electrons_per_atom": 7.9, "centre_eV": -1.84, "lower_mark_eV": -3.1, "upper_mark_eV": -0.7}, "Pd 4d": {"electrons_per_atom": 9.3, "centre_eV": -3.89, "lower_mark_eV": -4.7, "upper_mark_eV": -2.6}, "Zn 3d": {"electrons_per_atom": 9.9, "centre_eV": -7.32, "lower_mark_eV": -7.6, "upper_mark_eV": -6.9}}, "states_at_the_fermi_level_per_eV_per_atom": 0.56, "mean_states_per_eV_per_atom_in_ranges_from_the_fermi_level": {"−1.5 to 0 eV": 0.92, "−0.3 to 0 eV": 0.71, "0 to 0.3 eV": 0.62, "0 to 1.5 eV": 0.78}, "shares_at_the_fermi_level_percent": {"Zr 4d": 53, "Co 3d": 16, "Pd 4d": 5, "the rest": 26}, "states_at_the_fermi_level_per_eV_per_atom_of_its_element": {"Zr 4d": 0.74, "Co 3d": 0.45, "Pd 4d": 0.13, "Zn 3d": 0.008}}, "ground_state": {"method": "r²SCAN", "program": "our DFT code", "energy_above_hull_meV_per_atom": 69, "magnetic_order": "antiferromagnetic", "kind_of_order_is_decided_in_this_method": false}, "notes_on_the_results": {"notes": ["Within 1.5 eV of the Fermi level the density of states, per eV and atom and averaged over about 0.1 eV, is highest (1.45) at −1.30 eV. Within 1.5 eV of the Fermi level it is lowest (0.55) at +0.05 eV.", "The remaining notes are on the crystal's structure and ground state.", "The magnetic order is undecided, since the lowest states are too close to rank with confidence. DFT often gives a metal weak moments that the real one lacks, so this one's may not be real."]}, "run_times": {"this_property": ["Our DFT code, r²SCAN single point with density of states, 2 runs (20 atoms, 135 k-points, 960-point k-mesh for the density of states, spin-polarised): 3.5 to 4.1 min each on 16 vCPUs (AMD EPYC)."]}}